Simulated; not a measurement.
{"formula": "K3Ag3Bi2", "space_group": "R-3m", "property": "refractive index and optical absorption", "method": {"name": "r²SCAN+rVV10 by independent particles, moved to HSE06's gap, without excitons, local fields, phonons or spin–orbit coupling", "program": "dft", "known_error": "In our tests on 54 crystals with direct gaps over 1.2 eV, it missed the refractive index measured below the gap by 3% on average, while Abbe numbers were about a quarter too high, and absorption near the edge was often only half the measured."}, "notes": ["If p, d or f levels of Bi form a band edge, spin–orbit coupling mixes them, which can shrink the spread between polarisations.", "The onsets share the error of HSE06's gap. In our tests on 56 compounds of Tl, Pb or Bi, HSE06 without spin–orbit coupling missed the measured gap by 0.5 eV on average, and was usually too wide.", "Coordinates of k are in the reciprocal axes of the conventional cell.", "The remaining notes are on the crystal's structure and ground state.", "The gap in r²SCAN+rVV10 is typically 20 to 30% too narrow, by our tests.", "With spin–orbit coupling a gap in r²SCAN+rVV10 is usually too narrow, so it needn't be nearer the real one than the gap without."], "caution": "Some of these results are doubtful; see the notes after them.", "values": {"refractive_index_at_long_wavelengths": 3.17, "electronic_permittivity": 10.0, "refractive_index_at_589_nm": 4.9, "refractive_index_at_589_nm_by_polarisation": {"across c": 4.22, "along c": 6.04}, "birefringence_at_long_wavelengths": 0.228, "birefringence_at_589_nm": 1.825, "abbe_number": null, "onset_of_direct_absorption_at_1_per_μm_eV": 1.5, "onset_above_band_gap_eV": 0.03, "onset_of_direct_absorption_at_10_per_μm_eV": 2.01, "direct_absorption_at_589_nm_per_μm": 18, "efficiency_of_an_ideal_solar_cell_0.5_μm_thick_by_direct_absorption_percent": 31.0}, "structure": {"cell": {"a": 6.121, "c": 22.935}, "sites": [["K", "3a", 0, 0, 0], ["K", "6c", 0, 0, 0.4163], ["Ag", "9d", 0.5, 0, 0.5], ["Bi", "6c", 0, 0, 0.2616]], "relaxed_in": "r²SCAN+rVV10", "starting_structure": "a calculated one, made by putting other elements into a structure from the Materials Project or the Crystallography Open Database and relaxing it with the learned potential PET-OMat"}, "ground_state": {"method": "r²SCAN+rVV10", "program": "dft", "energy_above_hull_meV_per_atom": 6, "magnetic_order": "none"}, "notes_on_the_results": {"notes": ["Every transition is moved up by 0.27 eV, which makes the least direct gap 1.49 eV, as in HSE06. That is also its band gap, to within 0.02 eV.", "The transition across r²SCAN+rVV10's least direct gap, at the zone-boundary point k = (0, 0, 1.5), is allowed: its Kane energy 2|p|²/m is 4.49 eV, as a mean over polarisations (6.7 across c and 0.00 along c). That is summed over the 2 transitions within about 0.03 eV of the lowest.", "Some polarisation reaches 1 per μm at 1.49 eV, and at 1.84 eV all of them do, a spread of 0.35 eV. By axis, it is first reached at 1.49 eV across c and 1.84 eV along c.", "Up to 8 eV, the mean ε₂, smoothed by 0.1 eV, has a peak of 24 at 2.6 eV.", "Light of 589 nm lies above the direct gap, so the index there is the real part of a complex one, which we haven't tested and which can change fast with the wavelength. The mean index rises by 0.5051 from 656 to 486 nm, for an Abbe number of 7.7, which doesn't count, since the crystal absorbs at or near those wavelengths.", "Sunlight (AM1.5G) offers 29.8 mA/cm² above the band gap of 1.48 eV, of which a film 500 nm thick on a mirror, with no reflection at its front, absorbs 28.6. With only the radiative loss of a perfect absorber with that gap, a film's efficiency would be 31.0%.", "Spin–orbit coupling, which is left out, narrows the least direct gap by 0.38 eV, and may move the onsets by as much. A solar cell's efficiency could be far from this one."]}, "run_times": {"this_property": ["HSE06 single point with band energies (8 atoms, 108 k-points, bands at 4 k-points): 30 s on 16 vCPUs (AMD EPYC).", "r²SCAN+rVV10 single point with independent-particle optics (8 atoms, 108 k-points, 101 bands, k·p interpolation between the k-points): 43 s on 4 vCPUs (Intel Xeon).", "r²SCAN+rVV10 single point with independent-particle optics (8 atoms, 108 k-points, 1 k-point for the optics, 14 empty bands): 22 s on 4 vCPUs (Intel Xeon).", "Together these used 12 vCPU-minutes."]}}